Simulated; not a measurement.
{"series": "Core levels after adsorption of SiMe3(OMe) on hydroxylated amorphous oxides", "what_changes": "the oxide", "about": "These values are gathered from the members' own records, and the series may have further members that aren't given here. A pair of members is compared in the methods that have both. The methods disagree on it if two put it in opposite orders, each by more than any stated margin, and it's otherwise too close to tell if one is within that margin. Signs are counted likewise. A percentage is null where the mean size is within the margin. Agreement between methods doesn't show that they're right.", "quantities": [{"quantity": "Si 2p3/2 binding energy from the clean face's vacuum level, in eV", "methods_and_checks": ["Plane-wave PAW DFT in VASP 6.6.1, as the difference of total energies with and without a core hole, corrected on a surface for the hole's periodic images. Each functional takes the same structure, which r²SCAN+rVV10 in our DFT code relaxed, mostly from a learned potential's proposal. Each element's binding energies are tied to one measured line, so the functionals' agreement on their size shows little, and it's their changes between members that test them. The runs have a frozen core, and on our test molecules r²SCAN's 2p shifts of Al, Si, P and S were on average 6 to 7% larger than all-electron PySCF's, by up to 0.6 eV, and some metals' were off by as large a share or more. A small shift whose initial- and final-state parts nearly cancel can be off by a larger one. A member with unlike atoms of an element gives the sort that its note names. Unless the quantity names an element, that atom can be of another element from one member to the next, as the one that binds comes first. Outside metals each face has its own zero, its vacuum level, so a change of binding energy between faces includes that of their potentials, and spectra wouldn't show it as it stands. Members can differ in their site and coverage, and their own records have the known errors."], "members": [{"member": "amorphous Al₂O₃ with 7.2 OH per nm²", "note": "2p3/2 of Si in SiMe3(OMe), bonded to O and 3 C; its sort is unchecked against measurements", "r²SCAN": 106.8, "HSE06": 106.85, "PBEsol": 106.71}, {"member": "amorphous SiO₂ with 4.1 OH per nm²", "note": "2p3/2 of Si in SiMe3(OMe) (which has no bond to the surface), bonded to O and 3 C; its sort is unchecked against measurements", "r²SCAN": 106.12, "HSE06": 106.13, "PBEsol": 106.05}, {"member": "amorphous HfO₂ with 6.7 OH per nm²", "note": "2p3/2 of Si in SiMe3(OMe), bonded to O and 3 C; its sort is unchecked against measurements", "r²SCAN": 105.9, "HSE06": 105.94, "PBEsol": 105.8}], "agreement": {"margin": 0.1, "all methods": {"on_each_member's_sign": {"agree": 3, "disagree": 0}, "on_each_pair's_order": {"agree": 3, "disagree": 0}}, "HSE06 against r²SCAN": {"on_each_member's_sign": {"agree": 3, "disagree": 0}, "on_each_pair's_order": {"agree": 3, "disagree": 0}, "mean_difference": 0.0333, "mean_absolute_difference_as_percent_of_the_mean_size": 0.0, "mean_absolute_difference_in_changes_between_members_as_percent_of_their_mean_size": 4.4}, "PBEsol against r²SCAN": {"on_each_member's_sign": {"agree": 3, "disagree": 0}, "on_each_pair's_order": {"agree": 3, "disagree": 0}, "mean_difference": -0.0867, "mean_absolute_difference_as_percent_of_the_mean_size": 0.1, "mean_absolute_difference_in_changes_between_members_as_percent_of_their_mean_size": 3.3}}}, {"quantity": "shift from free SiMe3(OMe)'s Si bonded to O and 3 C, in eV", "methods_and_checks": ["Plane-wave PAW DFT in VASP 6.6.1, as the difference of total energies with and without a core hole, corrected on a surface for the hole's periodic images. Each functional takes the same structure, which r²SCAN+rVV10 in our DFT code relaxed, mostly from a learned potential's proposal. Each element's binding energies are tied to one measured line, so the functionals' agreement on their size shows little, and it's their changes between members that test them. The runs have a frozen core, and on our test molecules r²SCAN's 2p shifts of Al, Si, P and S were on average 6 to 7% larger than all-electron PySCF's, by up to 0.6 eV, and some metals' were off by as large a share or more. A small shift whose initial- and final-state parts nearly cancel can be off by a larger one. A member with unlike atoms of an element gives the sort that its note names. Unless the quantity names an element, that atom can be of another element from one member to the next, as the one that binds comes first. Outside metals each face has its own zero, its vacuum level, so a change of binding energy between faces includes that of their potentials, and spectra wouldn't show it as it stands. Members can differ in their site and coverage, and their own records have the known errors."], "members": [{"member": "amorphous Al₂O₃ with 7.2 OH per nm²", "note": "2p3/2 of Si in SiMe3(OMe), bonded to O and 3 C; counted from free SiMe3(OMe)'s Si bonded to O and 3 C; its sort is unchecked against measurements", "r²SCAN": 0.49, "HSE06": 0.51, "PBEsol": 0.4}, {"member": "amorphous SiO₂ with 4.1 OH per nm²", "note": "2p3/2 of Si in SiMe3(OMe) (which has no bond to the surface), bonded to O and 3 C; counted from free SiMe3(OMe)'s Si bonded to O and 3 C; its sort is unchecked against measurements", "r²SCAN": -0.2, "HSE06": -0.21, "PBEsol": -0.25}, {"member": "amorphous HfO₂ with 6.7 OH per nm²", "note": "2p3/2 of Si in SiMe3(OMe), bonded to O and 3 C; counted from free SiMe3(OMe)'s Si bonded to O and 3 C; its sort is unchecked against measurements", "r²SCAN": -0.42, "HSE06": -0.4, "PBEsol": -0.5}], "agreement": {"margin": 0.1, "all methods": {"on_each_member's_sign": {"agree": 3, "disagree": 0}, "on_each_pair's_order": {"agree": 3, "disagree": 0}}, "HSE06 against r²SCAN": {"on_each_member's_sign": {"agree": 3, "disagree": 0}, "on_each_pair's_order": {"agree": 3, "disagree": 0}, "mean_difference": 0.01, "mean_absolute_difference_as_percent_of_the_mean_size": 4.5, "mean_absolute_difference_in_changes_between_members_as_percent_of_their_mean_size": 3.3}, "PBEsol against r²SCAN": {"on_each_member's_sign": {"agree": 3, "disagree": 0}, "on_each_pair's_order": {"agree": 3, "disagree": 0}, "mean_difference": -0.0733, "mean_absolute_difference_as_percent_of_the_mean_size": 19.8, "mean_absolute_difference_in_changes_between_members_as_percent_of_their_mean_size": 4.4}}}, {"quantity": "O 1s binding energy from the clean face's vacuum level, in eV", "methods_and_checks": ["Plane-wave PAW DFT in VASP 6.6.1, as the difference of total energies with and without a core hole, corrected on a surface for the hole's periodic images. Each functional takes the same structure, which r²SCAN+rVV10 in our DFT code relaxed, mostly from a learned potential's proposal. Each element's binding energies are tied to one measured line, so the functionals' agreement on their size shows little, and it's their changes between members that test them. The runs have a frozen core, and on our test molecules r²SCAN's 2p shifts of Al, Si, P and S were on average 6 to 7% larger than all-electron PySCF's, by up to 0.6 eV, and some metals' were off by as large a share or more. A small shift whose initial- and final-state parts nearly cancel can be off by a larger one. A member with unlike atoms of an element gives the sort that its note names. Unless the quantity names an element, that atom can be of another element from one member to the next, as the one that binds comes first. Outside metals each face has its own zero, its vacuum level, so a change of binding energy between faces includes that of their potentials, and spectra wouldn't show it as it stands. Members can differ in their site and coverage, and their own records have the known errors."], "members": [{"member": "amorphous Al₂O₃ with 7.2 OH per nm²", "note": "1s of O in SiMe3(OMe), bonded to C and Si, and to Al of the surface; its sort is unchecked against measurements", "r²SCAN": 538.59, "HSE06": 538.58, "PBEsol": 538.59}, {"member": "amorphous SiO₂ with 4.1 OH per nm²", "note": "1s of O in SiMe3(OMe) (which has no bond to the surface), bonded to C and Si; its sort is unchecked against measurements", "r²SCAN": 537.7, "HSE06": 537.65, "PBEsol": 537.74}, {"member": "amorphous HfO₂ with 6.7 OH per nm²", "note": "1s of O in SiMe3(OMe), bonded to C and Si, and to Hf of the surface; its sort is unchecked against measurements", "r²SCAN": 537.35, "HSE06": 537.33, "PBEsol": 537.35}], "agreement": {"margin": 0.1, "all methods": {"on_each_member's_sign": {"agree": 3, "disagree": 0}, "on_each_pair's_order": {"agree": 3, "disagree": 0}}, "HSE06 against r²SCAN": {"on_each_member's_sign": {"agree": 3, "disagree": 0}, "on_each_pair's_order": {"agree": 3, "disagree": 0}, "mean_difference": -0.0267, "mean_absolute_difference_as_percent_of_the_mean_size": 0.0, "mean_absolute_difference_in_changes_between_members_as_percent_of_their_mean_size": 3.2}, "PBEsol against r²SCAN": {"on_each_member's_sign": {"agree": 3, "disagree": 0}, "on_each_pair's_order": {"agree": 3, "disagree": 0}, "mean_difference": 0.0133, "mean_absolute_difference_as_percent_of_the_mean_size": 0.0, "mean_absolute_difference_in_changes_between_members_as_percent_of_their_mean_size": 3.2}}}, {"quantity": "shift from free SiMe3(OMe)'s O bonded to C and Si, in eV", "methods_and_checks": ["Plane-wave PAW DFT in VASP 6.6.1, as the difference of total energies with and without a core hole, corrected on a surface for the hole's periodic images. Each functional takes the same structure, which r²SCAN+rVV10 in our DFT code relaxed, mostly from a learned potential's proposal. Each element's binding energies are tied to one measured line, so the functionals' agreement on their size shows little, and it's their changes between members that test them. The runs have a frozen core, and on our test molecules r²SCAN's 2p shifts of Al, Si, P and S were on average 6 to 7% larger than all-electron PySCF's, by up to 0.6 eV, and some metals' were off by as large a share or more. A small shift whose initial- and final-state parts nearly cancel can be off by a larger one. A member with unlike atoms of an element gives the sort that its note names. Unless the quantity names an element, that atom can be of another element from one member to the next, as the one that binds comes first. Outside metals each face has its own zero, its vacuum level, so a change of binding energy between faces includes that of their potentials, and spectra wouldn't show it as it stands. Members can differ in their site and coverage, and their own records have the known errors."], "members": [{"member": "amorphous Al₂O₃ with 7.2 OH per nm²", "note": "1s of O in SiMe3(OMe), bonded to C and Si, and to Al of the surface; counted from free SiMe3(OMe)'s O bonded to C and Si; its sort is unchecked against measurements", "r²SCAN": 1.01, "HSE06": 1.03, "PBEsol": 0.91}, {"member": "amorphous SiO₂ with 4.1 OH per nm²", "note": "1s of O in SiMe3(OMe) (which has no bond to the surface), bonded to C and Si; counted from free SiMe3(OMe)'s O bonded to C and Si; its sort is unchecked against measurements", "r²SCAN": 0.12, "HSE06": 0.1, "PBEsol": 0.06}, {"member": "amorphous HfO₂ with 6.7 OH per nm²", "note": "1s of O in SiMe3(OMe), bonded to C and Si, and to Hf of the surface; counted from free SiMe3(OMe)'s O bonded to C and Si; its sort is unchecked against measurements", "r²SCAN": -0.23, "HSE06": -0.21, "PBEsol": -0.33}], "agreement": {"margin": 0.1, "all methods": {"on_each_member's_sign": {"agree": 2, "disagree": 0, "too_close_to_tell": 1}, "on_each_pair's_order": {"agree": 3, "disagree": 0}}, "HSE06 against r²SCAN": {"on_each_member's_sign": {"agree": 2, "disagree": 0, "too_close_to_tell": 1}, "on_each_pair's_order": {"agree": 3, "disagree": 0}, "mean_difference": 0.00667, "mean_absolute_difference_as_percent_of_the_mean_size": 4.4, "mean_absolute_difference_in_changes_between_members_as_percent_of_their_mean_size": 3.2}, "PBEsol against r²SCAN": {"on_each_member's_sign": {"agree": 2, "disagree": 0, "too_close_to_tell": 1}, "on_each_pair's_order": {"agree": 3, "disagree": 0}, "mean_difference": -0.0867, "mean_absolute_difference_as_percent_of_the_mean_size": 19.1, "mean_absolute_difference_in_changes_between_members_as_percent_of_their_mean_size": 3.2}}}, {"quantity": "C 1s binding energy from the clean face's vacuum level, in eV", "methods_and_checks": ["Plane-wave PAW DFT in VASP 6.6.1, as the difference of total energies with and without a core hole, corrected on a surface for the hole's periodic images. Each functional takes the same structure, which r²SCAN+rVV10 in our DFT code relaxed, mostly from a learned potential's proposal. Each element's binding energies are tied to one measured line, so the functionals' agreement on their size shows little, and it's their changes between members that test them. The runs have a frozen core, and on our test molecules r²SCAN's 2p shifts of Al, Si, P and S were on average 6 to 7% larger than all-electron PySCF's, by up to 0.6 eV, and some metals' were off by as large a share or more. A small shift whose initial- and final-state parts nearly cancel can be off by a larger one. A member with unlike atoms of an element gives the sort that its note names. Unless the quantity names an element, that atom can be of another element from one member to the next, as the one that binds comes first. Outside metals each face has its own zero, its vacuum level, so a change of binding energy between faces includes that of their potentials, and spectra wouldn't show it as it stands. Members can differ in their site and coverage, and their own records have the known errors."], "members": [{"member": "amorphous Al₂O₃ with 7.2 OH per nm²", "note": "1s of C in SiMe3(OMe), bonded to 3 H and O; its sort is unchecked against measurements", "r²SCAN": 292.17, "HSE06": 292.23, "PBEsol": 292.02}, {"member": "amorphous SiO₂ with 4.1 OH per nm²", "note": "1s of C in SiMe3(OMe) (which has no bond to the surface), bonded to 3 H and Si; its sort is unchecked against measurements", "r²SCAN": 289.41, "HSE06": 289.43, "PBEsol": 289.43}, {"member": "amorphous HfO₂ with 6.7 OH per nm²", "note": "1s of C in SiMe3(OMe), bonded to 3 H and O; its sort is unchecked against measurements", "r²SCAN": 291.17, "HSE06": 291.22, "PBEsol": 291.0}]}, {"quantity": "shift from free SiMe3(OMe)'s C bonded to 3 H and O, in eV", "methods_and_checks": ["Plane-wave PAW DFT in VASP 6.6.1, as the difference of total energies with and without a core hole, corrected on a surface for the hole's periodic images. Each functional takes the same structure, which r²SCAN+rVV10 in our DFT code relaxed, mostly from a learned potential's proposal. Each element's binding energies are tied to one measured line, so the functionals' agreement on their size shows little, and it's their changes between members that test them. The runs have a frozen core, and on our test molecules r²SCAN's 2p shifts of Al, Si, P and S were on average 6 to 7% larger than all-electron PySCF's, by up to 0.6 eV, and some metals' were off by as large a share or more. A small shift whose initial- and final-state parts nearly cancel can be off by a larger one. A member with unlike atoms of an element gives the sort that its note names. Unless the quantity names an element, that atom can be of another element from one member to the next, as the one that binds comes first. Outside metals each face has its own zero, its vacuum level, so a change of binding energy between faces includes that of their potentials, and spectra wouldn't show it as it stands. Members can differ in their site and coverage, and their own records have the known errors."], "members": [{"member": "amorphous Al₂O₃ with 7.2 OH per nm²", "note": "1s of C in SiMe3(OMe), bonded to 3 H and O; counted from free SiMe3(OMe)'s C bonded to 3 H and O; its sort is unchecked against measurements", "r²SCAN": 0.03, "HSE06": 0.08, "PBEsol": -0.06}, {"member": "amorphous SiO₂ with 4.1 OH per nm²", "note": "1s of C in SiMe3(OMe) (which has no bond to the surface), bonded to 3 H and O; counted from free SiMe3(OMe)'s C bonded to 3 H and O; its sort is unchecked against measurements", "r²SCAN": -0.39, "HSE06": -0.39, "PBEsol": -0.45}, {"member": "amorphous HfO₂ with 6.7 OH per nm²", "note": "1s of C in SiMe3(OMe), bonded to 3 H and O; counted from free SiMe3(OMe)'s C bonded to 3 H and O; its sort is unchecked against measurements", "r²SCAN": -0.97, "HSE06": -0.93, "PBEsol": -1.07}], "agreement": {"margin": 0.1, "all methods": {"on_each_member's_sign": {"agree": 2, "disagree": 0, "too_close_to_tell": 1}, "on_each_pair's_order": {"agree": 3, "disagree": 0}}, "HSE06 against r²SCAN": {"on_each_member's_sign": {"agree": 2, "disagree": 0, "too_close_to_tell": 1}, "on_each_pair's_order": {"agree": 3, "disagree": 0}, "mean_difference": 0.03, "mean_absolute_difference_as_percent_of_the_mean_size": 6.5, "mean_absolute_difference_in_changes_between_members_as_percent_of_their_mean_size": 5.0}, "PBEsol against r²SCAN": {"on_each_member's_sign": {"agree": 2, "disagree": 0, "too_close_to_tell": 1}, "on_each_pair's_order": {"agree": 3, "disagree": 0}, "mean_difference": -0.0833, "mean_absolute_difference_as_percent_of_the_mean_size": 18.0, "mean_absolute_difference_in_changes_between_members_as_percent_of_their_mean_size": 4.0}}}, {"quantity": "shift from free SiMe3(OMe)'s C bonded to 3 H and Si, in eV", "methods_and_checks": ["Plane-wave PAW DFT in VASP 6.6.1, as the difference of total energies with and without a core hole, corrected on a surface for the hole's periodic images. Each functional takes the same structure, which r²SCAN+rVV10 in our DFT code relaxed, mostly from a learned potential's proposal. Each element's binding energies are tied to one measured line, so the functionals' agreement on their size shows little, and it's their changes between members that test them. The runs have a frozen core, and on our test molecules r²SCAN's 2p shifts of Al, Si, P and S were on average 6 to 7% larger than all-electron PySCF's, by up to 0.6 eV, and some metals' were off by as large a share or more. A small shift whose initial- and final-state parts nearly cancel can be off by a larger one. A member with unlike atoms of an element gives the sort that its note names. Unless the quantity names an element, that atom can be of another element from one member to the next, as the one that binds comes first. Outside metals each face has its own zero, its vacuum level, so a change of binding energy between faces includes that of their potentials, and spectra wouldn't show it as it stands. Members can differ in their site and coverage, and their own records have the known errors."], "members": [{"member": "amorphous Al₂O₃ with 7.2 OH per nm²", "note": "1s of C in SiMe3(OMe), bonded to 3 H and Si; counted from free SiMe3(OMe)'s C bonded to 3 H and Si; its sort is unchecked against measurements", "r²SCAN": 0.05, "HSE06": 0.07, "PBEsol": -0.03}, {"member": "amorphous SiO₂ with 4.1 OH per nm²", "note": "1s of C in SiMe3(OMe) (which has no bond to the surface), bonded to 3 H and Si; counted from free SiMe3(OMe)'s C bonded to 3 H and Si; its sort is unchecked against measurements", "r²SCAN": -0.4, "HSE06": -0.4, "PBEsol": -0.44}, {"member": "amorphous HfO₂ with 6.7 OH per nm²", "note": "1s of C in SiMe3(OMe), bonded to 3 H and Si; counted from free SiMe3(OMe)'s C bonded to 3 H and Si; its sort is unchecked against measurements", "r²SCAN": -0.83, "HSE06": -0.81, "PBEsol": -0.9}], "agreement": {"margin": 0.1, "all methods": {"on_each_member's_sign": {"agree": 2, "disagree": 0, "too_close_to_tell": 1}, "on_each_pair's_order": {"agree": 3, "disagree": 0}}, "HSE06 against r²SCAN": {"on_each_member's_sign": {"agree": 2, "disagree": 0, "too_close_to_tell": 1}, "on_each_pair's_order": {"agree": 3, "disagree": 0}, "mean_difference": 0.0133, "mean_absolute_difference_as_percent_of_the_mean_size": 3.1, "mean_absolute_difference_in_changes_between_members_as_percent_of_their_mean_size": 2.3}, "PBEsol against r²SCAN": {"on_each_member's_sign": {"agree": 2, "disagree": 0, "too_close_to_tell": 1}, "on_each_pair's_order": {"agree": 3, "disagree": 0}, "mean_difference": -0.0633, "mean_absolute_difference_as_percent_of_the_mean_size": 14.8, "mean_absolute_difference_in_changes_between_members_as_percent_of_their_mean_size": 4.5}}}, {"quantity": "shift from the substrate's own line, of a surface atom that the species has changed, in eV", "methods_and_checks": ["Plane-wave PAW DFT in VASP 6.6.1, as the difference of total energies with and without a core hole, corrected on a surface for the hole's periodic images. Each functional takes the same structure, which r²SCAN+rVV10 in our DFT code relaxed, mostly from a learned potential's proposal. Each element's binding energies are tied to one measured line, so the functionals' agreement on their size shows little, and it's their changes between members that test them. The runs have a frozen core, and on our test molecules r²SCAN's 2p shifts of Al, Si, P and S were on average 6 to 7% larger than all-electron PySCF's, by up to 0.6 eV, and some metals' were off by as large a share or more. A small shift whose initial- and final-state parts nearly cancel can be off by a larger one. A member with unlike atoms of an element gives the sort that its note names. Unless the quantity names an element, that atom can be of another element from one member to the next, as the one that binds comes first. Outside metals each face has its own zero, its vacuum level, so a change of binding energy between faces includes that of their potentials, and spectra wouldn't show it as it stands. Members can differ in their site and coverage, and their own records have the known errors."], "members": [{"member": "amorphous Al₂O₃ with 7.2 OH per nm²", "note": "2p3/2 of surface Al bonded to 5 O, and to O of the species; its sort is unchecked against measurements", "r²SCAN": 0.74, "HSE06": 0.75, "PBEsol": 0.7}, {"member": "amorphous HfO₂ with 6.7 OH per nm²", "note": "4f7/2 of surface Hf bonded to 6 O, and to O of the species; its sort is unchecked against measurements", "r²SCAN": 0.29, "HSE06": 0.3, "PBEsol": 0.26}], "agreement": {"margin": 0.1, "all methods": {"on_each_member's_sign": {"agree": 2, "disagree": 0}, "on_each_pair's_order": {"agree": 1, "disagree": 0}}, "HSE06 against r²SCAN": {"on_each_member's_sign": {"agree": 2, "disagree": 0}, "on_each_pair's_order": {"agree": 1, "disagree": 0}, "mean_difference": 0.01, "mean_absolute_difference_as_percent_of_the_mean_size": 1.9, "mean_absolute_difference_in_changes_between_members_as_percent_of_their_mean_size": 0.0}, "PBEsol against r²SCAN": {"on_each_member's_sign": {"agree": 2, "disagree": 0}, "on_each_pair's_order": {"agree": 1, "disagree": 0}, "mean_difference": -0.035, "mean_absolute_difference_as_percent_of_the_mean_size": 6.8, "mean_absolute_difference_in_changes_between_members_as_percent_of_their_mean_size": 2.2}}}]}